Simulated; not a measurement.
{"formula": "RbSb2", "space_group": "C2/m", "property": "Seebeck coefficient against doping and temperature", "of": {"carriers": "holes"}, "method": {"name": "Boltzmann equation at a constant relaxation time, on HSE06's bands with spin–orbit coupling, as our own script fitted them to its levels and r²SCAN's", "program": "The DFT code and BoltzTraP2 26.3.1", "known_error": "In our tests on 16 doped crystals with gaps under 1 eV in r²SCAN, it missed 66 measured coefficients by 20 μV/K in the median, and nine in ten by under 70."}, "notes": ["BoltzTraP2 interpolated the bands from 481 k-points that symmetry leaves distinct, and misses further points near the edges by about 1 meV.", "Each mass is that of one parabolic band with as many holes and the same conductivity or Seebeck coefficient. Those are of the holes alone, and count the undoped crystal's own among them.", "The values without an axis are for grains of all orientations side by side. In so low a symmetry the axes are the conductivity's principal ones, which are found anew at each doping and temperature.", "While one sign of carrier conducts, the coefficient depends on how the relaxation time changes with energy, and not on its length. The second set of values has scattering in proportion to the density of states, which in doped crystals missed measurements by more, nearly always falling short, and sometimes had the wrong sign.", "The highest power factor is sought among the dopings of 10¹⁷ to 10²¹ per cm³ that give the coefficient the carriers' own sign, and leave the Fermi level within 0.5 eV of the gap.", "Doping only moves the Fermi level in the static crystal's bands, which is crude at 10²¹ per cm³. Phonon drag and polarons are left out, and whether the crystal can be so doped or so heated isn't calculated.", "The remaining notes are on the crystal's structure and ground state.", "Without spin–orbit coupling, a narrow gap in r²SCAN+rVV10 of a compound of Sb, Te, Hg or Tl can be too wide as well as too narrow."], "caution": "Some of these results are doubtful; see the notes after them.", "structure": {"cell": {"a": 13.911, "b": 4.166, "c": 8.592, "beta": 105.25}, "sites": [["Rb", "4i", 0.1637, 0, 0.1993], ["Sb", "4i", 0.0968, 0, 0.6093], ["Sb", "4i", 0.4331, 0, 0.1847]], "relaxed_in": "r²SCAN+rVV10", "starting_structure": "a calculated one from the Materials Project"}, "values": {"net_doping_per_cm3": [1e+18, 1e+19, 1e+20, 1e+21], "seebeck_coefficient_microvolt_per_K": {"300 K": [442, 249, 91, 24], "600 K": [535, 339, 159, 45], "900 K": [303, 390, 206, 63]}, "seebeck_coefficient_with_scattering_by_density_of_states_microvolt_per_K": {"300 K": [390, 200, 54, -12], "600 K": [477, 282, 105, -10], "900 K": [351, 328, 144, 0]}, "seebeck_coefficient_by_axis_microvolt_per_K": {"best conducting": {"300 K": [442, 249, 91, 19], "600 K": [535, 339, 158, 34], "900 K": [443, 389, 202, 48]}, "second": {"300 K": [435, 241, 83, 33], "600 K": [523, 327, 147, 64], "900 K": [26, 379, 228, 92]}, "third": {"300 K": [454, 260, 100, 23], "600 K": [550, 355, 173, 42], "900 K": [389, 402, 194, 55]}}, "conductivity_over_relaxation_time_1e18_per_ohm_m_s": {"300 K": [0.044, 0.44, 4.1, 26], "600 K": [0.041, 0.4, 3.8, 24], "900 K": [0.055, 0.36, 3.4, 22]}, "conductivity_over_relaxation_time_by_axis_1e18_per_ohm_m_s": {"best conducting": {"300 K": [0.072, 0.71, 6.6, 39], "600 K": [0.066, 0.65, 6.1, 37], "900 K": [0.078, 0.58, 5.5, 33]}, "second": {"300 K": [0.036, 0.36, 3.0, 22], "600 K": [0.031, 0.3, 2.7, 21], "900 K": [0.05, 0.26, 2.5, 21]}, "third": {"300 K": [0.025, 0.25, 2.6, 15], "600 K": [0.026, 0.26, 2.6, 15], "900 K": [0.036, 0.25, 2.3, 14]}}, "undoped_seebeck_coefficient_microvolt_per_K": {"600 K": -226, "900 K": -160}, "undoped_seebeck_coefficient_with_scattering_by_density_of_states_microvolt_per_K": {"600 K": -129, "900 K": 23}, "undoped_seebeck_coefficient_by_axis_microvolt_per_K": {"best conducting": {"600 K": -621, "900 K": -454}, "second": {"600 K": 129, "900 K": 129}, "third": {"600 K": 41, "900 K": 26}}, "undoped_conductivity_over_relaxation_time_1e18_per_ohm_m_s": {"600 K": 0.0015, "900 K": 0.044}, "undoped_conductivity_over_relaxation_time_by_axis_1e18_per_ohm_m_s": {"best conducting": {"600 K": 0.0021, "900 K": 0.061}, "second": {"600 K": 0.0017, "900 K": 0.047}, "third": {"600 K": 0.00084, "900 K": 0.024}}, "undoped_carriers_of_each_sign_per_cm3": {"600 K": 1.5e+16, "900 K": 5e+17}, "fermi_level_below_the_valence_band_top_eV": {"300 K": [-0.07, 0.0, 0.1, 0.4], "600 K": [-0.19, -0.07, 0.08, 0.38], "900 K": [-0.33, -0.16, 0.04, 0.36]}, "conductivity_mass_in_electron_masses": {"300 K": [0.64, 0.64, 0.69, 1.1], "600 K": [0.69, 0.7, 0.74, 1.2], "900 K": [0.78, 0.78, 0.82, 1.3]}, "seebeck_mass_in_electron_masses": {"300 K": [0.67, 0.67, 0.69, 0.79], "600 K": [0.69, 0.7, 0.71, 0.75], "900 K": [0.72, 0.72, 0.73, 0.72]}, "highest_power_factor_over_relaxation_time_1e10_W_per_m_K2_s": {"300 K": 3.6, "600 K": 9.7, "900 K": 16}, "doping_at_that_power_factor_per_cm3": {"300 K": 4e+19, "600 K": 1e+20, "900 K": 2e+20}, "seebeck_coefficient_at_that_power_factor_microvolt_per_K": {"300 K": 137, "600 K": 141, "900 K": 154}, "gap_of_these_bands_eV": 0.83}, "ground_state": {"method": "r²SCAN+rVV10", "program": "dft", "energy_above_hull_meV_per_atom": 0, "magnetic_order": "none"}, "notes_on_the_results": {"notes": ["The bands are r²SCAN's, corrected by a fit to HSE06's own levels at 45 k-points. Near the edges the fit misses a point that is left out of it by about 2 meV, on average.", "The bands have a gap of 0.83 eV, against a gap of 0.60 eV in r²SCAN with spin–orbit coupling.", "Within 0.3 eV of their top, the valence bands have maxima at the zone-boundary point k = (1, 0, 0) (one valley). Here k is in the reciprocal axes of the conventional cell. Valleys with a barrier of under 15 meV between them count as one.", "The undoped crystal's own electrons and holes change the coefficient by 10 μV/K or more up to 10¹⁸ per cm³ at 900 K, and the second set's often at heavier doping and lower temperature too. Those values hang on the gap, and on giving electrons and holes the same relaxation time.", "The undoped values hang on the gap, and the coefficient above all on the assumption that electrons and holes have the same relaxation time. At 900 K the two sets disagree even in its sign, so the bands alone don't settle it. At 600 K they hold only for a perfect crystal, since a real one's defects can outnumber so few carriers. At 300 K the gap is too wide for the sums to give them."]}, "run_times": {"this_property": ["r²SCAN single point, 2 runs (6 atoms): 6 s (36 k-points) and 29 s (200 k-points) on 4 vCPUs.", "r²SCAN single point with band energies (6 atoms, 120 k-points, bands at 168 k-points): 10 s on 16 vCPUs (AMD EPYC).", "r²SCAN single point with band energies (6 atoms, 120 k-points, bands at 35 k-points): 13 s on 4 vCPUs (AMD EPYC).", "r²SCAN+SOC single point with band energies, 7 runs (6 atoms, 96 k-points): from 10 s (bands at 42 k-points) to 25 s (bands at 122 k-points) on 16 vCPUs (AMD EPYC), summing to 2.1 min.", "Gaussian-process model of a hybrid's correction to the bands, 3 runs: 1 s each on 4 vCPUs (Intel Xeon), summing to 3 s.", "HSE06+SOC single point with band energies, 2 runs (6 atoms, 25 k-points, light settings): 54 s (bands at 20 k-points) and 86 s (bands at 16 k-points) on 16 vCPUs (AMD EPYC).", "BoltzTraP2, band interpolation and Boltzmann transport (6 atoms, 5 bands, 481 irreducible k-points): 5 s on 4 vCPUs (Intel Xeon).", "BoltzTraP2, band interpolation and search for valleys (6 atoms, 5 bands, 481 irreducible k-points): 4 s on 4 vCPUs (Intel Xeon).", "Together these used 77 vCPU-minutes."]}}